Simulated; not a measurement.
{"formula": "C4H6N4", "space_group": "C2/c", "property": "electric field gradients and quadrupole couplings", "method": {"name": "r²SCAN+rVV10", "program": "dft", "known_error": "In our tests on 74 crystals, 83 quadrupole couplings of various elements lay typically 10% from the measured ones, and within 25% four times in five, though small ones can be far off."}, "notes": ["The gradients are for atoms at rest. Vzz is the tensor's principal value of largest size. A coupling is the size of eQVzz/h, for the isotope's tabulated quadrupole moment Q (Stone, IAEA, INDC(NDS)-0833, 2021). A site's number counts its element's sites in the structure's order.", "Our tests had no ²H, and no ¹⁴N in a molecule. Where water or a CH₃, NH₃ or NH₄ group turns, a measured coupling is an average, and can be far smaller.", "The remaining notes are on the crystal's structure and ground state.", "In a crystal of molecules, the gap in r²SCAN+rVV10 was typically 35 to 45% narrower than by G₀W₀ in our tests."], "values": {"sites": {"C1": {"Vzz_1e21_V_per_m2": 3.17, "asymmetry": 0.31}, "C2": {"Vzz_1e21_V_per_m2": 3.15, "asymmetry": 0.34}, "C3": {"Vzz_1e21_V_per_m2": 2.31, "asymmetry": 0.66}, "C4": {"Vzz_1e21_V_per_m2": 2.23, "asymmetry": 0.72}, "H1": {"Vzz_1e21_V_per_m2": 2.81, "asymmetry": 0.06, "isotope": "2H", "quadrupole_coupling_size_MHz": 0.194, "highest_NQR_line_MHz": 0.148}, "H2": {"Vzz_1e21_V_per_m2": 2.77, "asymmetry": 0.06, "isotope": "2H", "quadrupole_coupling_size_MHz": 0.191, "highest_NQR_line_MHz": 0.147}, "H3": {"Vzz_1e21_V_per_m2": 3.16, "asymmetry": 0.17, "isotope": "2H", "quadrupole_coupling_size_MHz": 0.219, "highest_NQR_line_MHz": 0.173}, "H4": {"Vzz_1e21_V_per_m2": 3.44, "asymmetry": 0.17, "isotope": "2H", "quadrupole_coupling_size_MHz": 0.238, "highest_NQR_line_MHz": 0.189}, "H5": {"Vzz_1e21_V_per_m2": 3.37, "asymmetry": 0.19, "isotope": "2H", "quadrupole_coupling_size_MHz": 0.233, "highest_NQR_line_MHz": 0.186}, "H6": {"Vzz_1e21_V_per_m2": 3.21, "asymmetry": 0.19, "isotope": "2H", "quadrupole_coupling_size_MHz": 0.222, "highest_NQR_line_MHz": 0.177}, "N1": {"Vzz_1e21_V_per_m2": -8.39, "asymmetry": 0.62, "Vzz_axis": "at 48° to its shortest bond (to C)", "isotope": "14N", "quadrupole_coupling_size_MHz": 4.15, "highest_NQR_line_MHz": 3.75}, "N2": {"Vzz_1e21_V_per_m2": -8.26, "asymmetry": 0.7, "Vzz_axis": "at 48° to its shortest bond (to C)", "isotope": "14N", "quadrupole_coupling_size_MHz": 4.08, "highest_NQR_line_MHz": 3.78}, "N3": {"Vzz_1e21_V_per_m2": -8.05, "asymmetry": 0.33, "Vzz_axis": "at 74° to the line to its nearest atom, an H", "isotope": "14N", "quadrupole_coupling_size_MHz": 3.98, "highest_NQR_line_MHz": 3.31}, "N4": {"Vzz_1e21_V_per_m2": -8.45, "asymmetry": 0.29, "Vzz_axis": "at 76° to the line to its nearest atom, an H", "isotope": "14N", "quadrupole_coupling_size_MHz": 4.18, "highest_NQR_line_MHz": 3.44}}}, "structure": {"cell": {"a": 7.491, "b": 14.616, "c": 8.874, "beta": 103.96}, "sites": [["C", "8f", 0.0336, 0.2123, 0.3282], ["C", "8f", 0.0511, 0.4617, 0.8243], ["C", "8f", 0.064, 0.1269, 0.4054], ["C", "8f", 0.1035, 0.3763, 0.8975], ["H", "8f", 0.062, 0.2756, 0.3931], ["H", "8f", 0.0942, 0.4748, 0.3854], ["H", "8f", 0.0964, 0.0639, 0.6102], ["H", "8f", 0.1031, 0.1798, 0.6186], ["H", "8f", 0.2235, 0.0688, 0.9134], ["H", "8f", 0.2279, 0.1854, 0.9144], ["N", "8f", 0.0313, 0.0485, 0.3279], ["N", "8f", 0.0523, 0.2978, 0.8239], ["N", "8f", 0.1324, 0.1229, 0.5634], ["N", "8f", 0.2031, 0.3737, 0.0485]], "relaxed_in": "r²SCAN+rVV10", "starting_structure": "a measured one from the Crystallography Open Database"}, "ground_state": {"method": "r²SCAN+rVV10", "program": "dft", "energy_above_hull_meV_per_atom": 179, "magnetic_order": "none"}, "notes_on_the_results": {"notes": ["By Löwdin's projections, N1's p orbital along the axis of Vzz holds 1.54 electrons, and the two across it 1.14 each on average; N2's p orbital along the axis of Vzz holds 1.55 electrons, and the two across it 1.15 each on average; N4's p orbital along the axis of Vzz holds 1.71 electrons, and the two across it 1.27 each on average. These counts move charge from anions to cations, so they compare only between sites with like neighbours, and to about 0.03 electron. In our tests such counts followed large changes of a gradient, but not always those of about 10%.", "The remaining notes are on the crystal's structure and ground state.", "Its volume ends 6% smaller than in the measured structure from which it began. The calculation leaves out thermal and zero-point expansion."]}, "run_times": {"this_property": ["r²SCAN+rVV10 single point with electric field gradients (56 atoms, 90 k-points): 27 s on 16 vCPUs (Intel Xeon).", "r²SCAN+rVV10 single point (56 atoms, 90 k-points): 33 s on 16 vCPUs (Intel Xeon).", "Together these used 16 vCPU-minutes."]}}